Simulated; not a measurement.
{"formula": "Ba3ZnON2", "space_group": "P4/mmm", "property": "surface energy and band edges", "of": {"face": "(0 0 1)", "terminations": ["Ba, with N at 0.18 Å beneath it as cut", "BaO, with Ba at 2.58 Å beneath it as cut"]}, "method": {"name": "r²SCAN on a slab, with HSE06 for the band edges that are marked so", "program": "dft", "known_error": "In our tests on ten faces, ionisation energies were on average 0.4 eV off in HSE06 and 0.8 in r²SCAN, and up to 1.1 and 1.7 too low (MgO), and seven faces' affinities 0.3 and 0.4 eV off on average, and up to 0.9 and 1.2; the surface energy is untested."}, "notes": ["The band edges are the crystal's own, and leave out the face's states in the gap, which either side may hold.", "The cut breaks 5.9 Ba–N (2.76 Å) and 5.9 Ba–O (2.58 Å) bonds per nm², for the two new faces together.", "The slab's two sides differ, so its energy and stress are their means, and any pair of numbers is in the order of the terminations.", "The slab is bare and stoichiometric. A learned potential (PET-OMat) chose its cut and starting positions, from which r²SCAN relaxed it, with its middle held. A reconstruction may have been missed."], "caution": "Some of these results are doubtful; see the notes after them.", "values": {"mean_surface_energy_J_per_m2": 0.57, "ionisation_energy_eV": [1.07, 1.98], "electron_affinity_eV": [0.4, 1.3], "ionisation_energy_hse06_eV": [1.4, 2.45], "electron_affinity_hse06_eV": [0.11, 1.16], "empty_surface_states_below_conduction_bottom_eV": 0.56, "mean_tensile_surface_stress_averaged_over_directions_N_per_m": 1.9, "outer_atoms_move_out_from_slab_middle_A": [{"Ba": 0.12}, {"Ba": -0.12, "O": -0.21}]}, "structure": {"cell": {"a": 4.107, "c": 9.167}, "sites": [["Ba", "1a", 0, 0, 0], ["Ba", "2h", 0.5, 0.5, 0.2818], ["Zn", "1b", 0, 0, 0.5], ["O", "1c", 0.5, 0.5, 0], ["N", "2g", 0, 0, 0.3011]], "relaxed_in": "r²SCAN", "starting_structure": "a calculated one from the Materials Project", "slab": {"atoms": 21, "thickness_A": 27.5, "surface_cell": {"a": 4.11, "b": 4.11, "gamma": 90.0}}}, "ground_state": {"method": "r²SCAN", "program": "dft", "energy_above_hull_meV_per_atom": 9, "magnetic_order": "none"}, "notes_on_the_results": {"notes": ["The ionisation energy lies outside the usual range, so it may be wrong.", "The slab has a gap of at most 0.2 eV, because its faces have states of their own or charge passes between them. Moments or a larger reconstruction could widen the gap and lower the energy.", "The lowest of the face's empty states lies only 0.95 eV under the lower of the two vacuum levels. If it's on that side, it may reach well outside the face.", "The remaining notes are on the crystal's structure and ground state.", "At its size, the gap in r²SCAN is typically 20 to 40% too narrow, by our tests, and can be under half the real one."]}, "run_times": {"this_property": ["The learned potential PET-OMat, first guess at the structure, which DFT may not use (7 atoms): 7 s on 4 vCPUs (Intel Xeon).", "The learned potential PET-OMat, screening and relaxations of candidate slabs, 3 runs (at most 128 atoms): from 29 s (1 face) to 3.2 min (14 faces) on 16 vCPUs (Intel Xeon), summing to 4.3 min.", "r²SCAN relaxation in a fixed cell, 5 runs (cell with vacuum): from 15 s (28 atoms, 12 k-points, 4 steps) to 52 s (84 atoms, 9 k-points, 5 steps) on 16 vCPUs (AMD EPYC), summing to 2.4 min.", "r²SCAN relaxation in a fixed cell (14 atoms, 36 k-points, cell with vacuum, 5 steps): 26 s on 4 vCPUs (AMD EPYC).", "r²SCAN single point, 10 runs: from 7 s (7 atoms, 196 k-points) to 1.7 min (56 atoms, 4 k-points, cell with vacuum) on 4 vCPUs, summing to 5.5 min.", "r²SCAN single point, 3 runs (cell with vacuum): from 23 s (42 atoms, 20 k-points) to 68 s (84 atoms, 16 k-points) on 16 vCPUs (AMD EPYC), summing to 2.1 min.", "r²SCAN single point with band energies, 3 runs (cell with vacuum): from 17 s (21 atoms, 49 k-points, bands at 23 k-points) to 2.5 min (84 atoms, 16 k-points, bands at 15 k-points) on 16 vCPUs (AMD EPYC), summing to 3.5 min.", "r²SCAN single point with band energies, 2 runs (7 atoms, bands at 1 k-point): 6 s (147 k-points) and 7 s (128 k-points) on 4 vCPUs (AMD EPYC).", "HSE06 single point with band energies (7 atoms, 147 k-points, bands at 2 k-points): 17 s on 16 vCPUs (AMD EPYC).", "HSE06 single point, 3 runs (cell with vacuum): from 71 s (14 atoms, 16 k-points) to 89 min (56 atoms, 4 k-points) on 16 vCPUs (AMD EPYC), summing to 96 min.", "Together these used 29 vCPU-hours.", "These runs were for 3 cuts of its faces together."]}}